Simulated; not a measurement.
{"formula": "Ni2IrSb", "space_group": "P4/mmm", "property": "band gap", "method": {"name": "HSE06, without phonons or spin–orbit coupling, but for the values that name the coupling", "program": "dft", "known_error": "In our tests HSE06 closed several narrow gaps, of up to 0.3 eV, and an optical one of 0.75 eV. A zero can also be false where the real crystal has a lower symmetry."}, "values": {"band_gap_eV": 0.0, "band_gap_with_spin_orbit_eV": 0.0}, "structure": {"cell": {"a": 3.825, "c": 3.728}, "sites": [["Ni", "2e", 0, 0.5, 0.5], ["Ir", "1a", 0, 0, 0], ["Sb", "1c", 0.5, 0.5, 0]], "relaxed_in": "r²SCAN", "starting_structure": "a calculated one from the Alexandria database"}, "ground_state": {"method": "r²SCAN", "program": "dft", "energy_above_hull_meV_per_atom": 112, "band_gap_eV": 0.0, "band_gap_with_spin_orbit_eV": 0.0, "magnetic_order": "none"}, "notes_on_the_results": {"notes": ["When HSE06 is made self-consistent with spin–orbit coupling, there is still no gap."]}, "run_times": {"this_property": ["HSE06 single point with band energies (4 atoms, 250 k-points, bands at 7 k-points): 10 s on 16 vCPUs (AMD EPYC).", "r²SCAN+SOC single point with band energies (4 atoms, 432 k-points, with a search for the band edges over many further k-points): 12 s on 4 vCPUs (AMD EPYC).", "HSE06+SOC single point with band energies (4 atoms, 250 k-points, bands at 3 k-points): 49 s on 16 vCPUs (AMD EPYC).", "Together these used 17 vCPU-minutes."]}}